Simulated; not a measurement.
{"formula": "TiCoGe", "space_group": "Pnma", "property": "magnetic ordering temperature, exchange couplings and magnons", "method": {"name": "r²SCAN linear response, with a classical Monte Carlo", "program": "The DFT code and UppASD 6.0.2"}, "notes": ["The spins are turned slightly, with all the electrons free to relax, and the energy is mapped on E = −Σ J e·e over pairs of unit vectors, so a positive J favours parallel spins.", "The model leaves out anisotropy, which can hold a collinear order against a small gain.", "The Curie–Weiss temperature is much rougher than an ordering temperature, and can have the wrong sign where couplings compete.", "A coupling's neighbours are the number of such pairs that an atom of its first site has, on average.", "The remaining notes are on the crystal's structure and ground state.", "r²SCAN puts the magnetic metals Cr, Fe and Co too low in energy beside many of their compounds, so one that has been made can seem unstable, most of all where that element is among its competing phases.", "r²SCAN can give a metal moments that are too large, or that the real one lacks, and can choose the wrong order."], "caution": "Some of these results are doubtful; see the notes after them.", "structure": {"cell": {"a": 6.169, "b": 3.841, "c": 6.94}, "sites": [["Ti", "4c", 0.0109, 0.25, 0.2048], ["Co", "4c", 0.1453, 0.25, 0.5637], ["Ge", "4c", 0.2632, 0.25, 0.8902]], "relaxed_in": "r²SCAN", "starting_structure": "a calculated one from the Alexandria database"}, "values": {"curie_temperature_K": null, "mean_field_temperature_K": null, "curie_weiss_temperature_K": 185, "model_keeps_the_order": false, "magnon_bandwidth_meV": null, "mean_spins_with_what_they_induce_μB": {"Co": 0.86}, "chief_couplings": [{"pair": "Co–Co", "distance_Å": 2.77, "neighbours": 2, "J_meV": 15.5}, {"pair": "Co–Co", "distance_Å": 3.84, "neighbours": 2, "J_meV": -7.9}, {"pair": "Co–Co", "distance_Å": 4.02, "neighbours": 2, "J_meV": 6.3}, {"pair": "Co–Co", "distance_Å": 4.17, "neighbours": 4, "J_meV": 3.9}, {"pair": "Co–Co", "distance_Å": 4.86, "neighbours": 2, "J_meV": 4.4}, {"pair": "Co–Co", "distance_Å": 5.56, "neighbours": 4, "J_meV": -3.4}, {"pair": "Co–Co", "distance_Å": 6.17, "neighbours": 2, "J_meV": 3.5}]}, "ground_state": {"method": "r²SCAN", "program": "dft", "energy_above_hull_meV_per_atom": 8, "magnetic_order": "ferromagnetic"}, "notes_on_the_results": {"notes": ["In this calculation it is a metal.", "All of one atom's couplings add up to: Co +47.8 meV. The model fades them out between 12 and 24 Å, and each sum is of the faded ones, though the chief couplings are given whole.", "Cooled in UppASD, the model ends in a spiral with a period of about 13 Å, 9.6 meV per spin below this order. That gain is 28.8% of the cooled state's energy. In that state the Co–Co pairs at 3.84 Å that are parallel in this order have a mean cosine of −0.31, and the Co–Co pairs at 5.56 Å that are parallel in this order have a mean cosine of −0.31.", "In a classical Monte Carlo (UppASD) the cooled state orders at 169 K, against 258 K in mean field. Since that state isn't the collinear order that was calculated, neither of its temperatures is given as a value. Couplings from small turns may not hold so far from the calculated order, so they suggest only that turning some spins would lower it. Moments this small change their size as they turn, which the model leaves out, so the temperatures may be wrong by a factor of two or more.", "The response is on a k-mesh of 512 points, with a smearing of 0.1 eV.", "A metal's distant couplings converge slowly. In our test on 142 metals of up to 16 atoms, by the force theorem, a k-mesh 1.5 times as fine, with the couplings faded out by 36 Å, changed the mean-field temperature by a median 1%. It changed those stiffnesses and magnon speeds that we would give as values by a median 3%, and one in ten by over 14%, and it reversed the order's stability against small turns in 9 of the metals.", "The remaining notes are on the crystal's structure and ground state.", "The crystal lies 8 meV per atom above another structure of this formula, one built by analogy with a form of TiMnGe, in space group Ima2.", "Another structure of this formula, one from the Materials Project in space group P-62m, lies 6 meV per atom below the crystal."]}, "run_times": {"this_property": ["r²SCAN single point (12 atoms, 90 k-points, spin-polarised, light settings): 74 s on 4 vCPUs (AMD EPYC).", "r²SCAN single point with exchange couplings (12 atoms, 512 k-points, spin-polarised): 28 min on 8 vCPUs (Intel Xeon).", "UppASD, classical Heisenberg Monte Carlo temperature scan with the model's ground state (4 spins and 2,760 couplings per cell, supercells of some thousands of spins): 7.4 min on 4 vCPUs (AMD EPYC).", "Together these used 4.3 vCPU-hours."]}}